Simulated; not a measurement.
{"formula": "Mg30MnVO32", "space_group": "P4/mmm", "property": "Bader charges", "method": {"name": "r²SCAN+U (U = 1.7 eV on Mn and 1 eV on V), with Bader's analysis of the density", "program": "our DFT code", "known_error": "In our tests on over 100 crystals, our DFT code's and VASP's mean charges of an element differed by 0.01 e in the median, and by about 0.3 e at most, in perchlorates, where our DFT code's match a calculation with all the electrons."}, "notes": ["A Bader charge is not an oxidation state: in a salt it's usually smaller, and in an alloy it also counts how the atoms share the space.", "Our own script averages the atoms' charges, and gives any maximum of the density on a bond between two like atoms of a non-metal or metalloid to those atoms.", "The remaining notes are on the crystal's structure and ground state.", "In our tests on oxides, the gap in r²SCAN with a U missed measured ones by 0.5 eV on average, and was about as often too wide as too narrow.", "r²SCAN+U can choose the wrong magnetic order, or give one to a crystal that really has none."], "caution": "The crystal's structure or ground state is in some doubt; see the notes after the results.", "values": {"mean_charges_e": {"Mg": 1.74, "Mn": 1.46, "V": 1.44, "O": -1.73}, "mean_basin_volumes_Å3": {"Mg": 4.5, "Mn": 9.0, "V": 9.4, "O": 14.0}}, "structure": {"cell": {"a": 8.437, "c": 8.437}, "sites": [["Mg", "1a", 0, 0, 0], ["Mg", "1c", 0.5, 0.5, 0], ["Mg", "2e", 0, 0.5, 0.5], ["Mg", "2f", 0, 0.5, 0], ["Mg", "4j", 0.2501, 0.2501, 0], ["Mg", "4k", 0.2505, 0.2505, 0.5], ["Mg", "8s", 0.251, 0, 0.249], ["Mg", "8t", 0.2496, 0.5, 0.2495], ["Mn", "1b", 0, 0, 0.5], ["V", "1d", 0.5, 0.5, 0.5], ["O", "2g", 0, 0, 0.2433], ["O", "2h", 0.5, 0.5, 0.2454], ["O", "4i", 0, 0.5, 0.2486], ["O", "4l", 0.2507, 0, 0], ["O", "4m", 0.2561, 0, 0.5], ["O", "4n", 0.2498, 0.5, 0], ["O", "4o", 0.2462, 0.5, 0.5], ["O", "8r", 0.25, 0.25, 0.2503]], "relaxed_in": "r²SCAN+U (U = 1.7 eV on Mn and 1 eV on V)", "starting_structure": "a calculated one from the Materials Project"}, "ground_state": {"method": "r²SCAN+U", "program": "our DFT code", "energy_above_hull_meV_per_atom": 10, "magnetic_order": "ferrimagnetic", "kind_of_order_is_decided_in_this_method": false}, "notes_on_the_results": {"notes": ["The remaining notes are on the crystal's structure and ground state.", "The lowest calculated mixture of competing phases rests on the fitted energy of Mn, with which that metal's compounds are usually off by 0.1 eV for each of its atoms, and seldom by over 0.3. Alloys and other metal-rich compounds of Mn are left out in r²SCAN+U, and one of them might lower the mixture.", "The magnetic order is undecided, since the lowest states are too close to rank with confidence."]}, "run_times": {"this_property": ["Our DFT code, r²SCAN+U single point with Bader charges (64 atoms, 150 k-points, spin-polarised): 1.9 min on 16 vCPUs (AMD EPYC)."]}}